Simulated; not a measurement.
{"formula": "Pd4Cu3Al", "space_group": "I4/mmm", "property": "optical response and colour of a metal", "method": {"name": "r²SCAN", "program": "dft", "known_error": "In our tests on 21 metals, its reflectance near 633 nm missed the measured one by 4 percentage points in the median, but by 19 to 28 in copper, TiN and AuAl₂, and in an earlier test by 38 in VN."}, "notes": ["The spectrum is that of independent particles, without local fields or spin–orbit coupling. The free electrons' damping isn't calculated, but taken as 0.1 eV. The transitions between bands are smeared by 0.1 eV, and their lifetimes, which would smooth peaks and dips, are left out.", "A reflectance is a flat surface's at normal incidence, and the colour is that of its mirror reflection in daylight. They and ε are means over polarisations. The film is free-standing and has that mean ε, and the sunlight is AM1.5G. The sphere is far smaller than the wavelength, and a value for a range is a mean over photon energy.", "r²SCAN puts the filled d bands of Cu too high, so any transitions from them begin too low, in a true metal by some tenths of an eV.", "The lowest plasmon is taken as the first energy at which ε₁ rises through zero with an ε₂ under 2, or under 5 if that zero is sharp."], "values": {"unscreened_plasma_energy_of_free_electrons_eV": 5.31, "least_unscreened_plasma_energy_over_polarisations_eV": 5.19, "polarisation_of_plasmon_and_onset": "none, as they are those of the mean ε", "lowest_plasmon_eV": null, "interband_onset_eV": null, "reflectance_percent": {"450 nm": 52, "550 nm": 60, "633 nm": 64, "650 nm": 65}, "permittivity_at_633_nm": {"ε1": -9.7, "ε2": 18}, "interband_ε2": {"0.5 eV": 43, "0.75 eV": 40, "1 eV": 38, "1.25 eV": 32, "1.5 eV": 26, "2 eV": 17, "3 eV": 9.9, "5 eV": 5.2}, "plasmonic_quality_−ε1/ε2_at_633_nm": 0.55, "colour_CIELAB": {"L*": 82, "a*": 0, "b*": 8, "C*": 8}, "sunlight_absorbed_by_an_opaque_piece_percent": 36, "daylight_through_a_10_nm_film_percent": 29, "width_of_hyperbolic_range_eV": 0.0, "absorption_of_a_small_sphere_in_water_um2_per_um3": {"400 to 700 nm": 21, "700 to 1350 nm": 4.6}, "mean_interband_ε2_from_800_to_2500_nm": 35}, "structure": {"cell": {"a": 4.232, "c": 11.912}, "sites": [["Pd", "8g", 0, 0.5, 0.1237], ["Cu", "2a", 0, 0, 0], ["Cu", "4e", 0, 0, 0.2484], ["Al", "2b", 0, 0, 0.5]], "relaxed_in": "r²SCAN", "starting_structure": "a calculated one from the Alexandria database"}, "ground_state": {"method": "r²SCAN", "program": "dft", "energy_above_hull_meV_per_atom": 0, "magnetic_order": "none"}, "notes_on_the_results": {"notes": ["The free electrons' plasma energy is 5.31 eV (5.4 across c and 5.2 along c). The mean ε₁ first rises through zero at 4.82 eV, but with an ε₂ of 4.9 that is too damped to count as a plasmon. With such a loss a zero counts only if its width is under a fifth of its energy, and this one's width is 4.41 eV. The mean ε has no plasmon up to 24 eV.", "The mean ε₂ of the transitions between bands is already over 1 at 0.3 eV, the lowest energy that is looked at, so no onset is given.", "The absorption of a small sphere of it in water has no strong, clear peak between 0.5 and 5 eV, but rises to 67 μm² per μm³ by 5 eV. The sphere's plasmon needs ε₁ near −3.5 and a small ε₂.", "From 6.55 eV to 6.80 eV, ε₁ is negative for one polarisation and positive for another, and that is the widest of several such stretches. But to count as hyperbolic it has to be larger in size than ε₂ in both, and no such range is 0.05 eV wide. Within that stretch it comes nearest at 6.68 eV, where ε is 0.21 + 3.6i across c and −0.19 + 3.4i along c."]}, "run_times": {"this_property": ["r²SCAN single point with independent-particle optics (8 atoms, 576 k-points, 54 empty bands, k·p interpolation between the k-points): 13 min on 4 vCPUs (AMD EPYC)."]}}